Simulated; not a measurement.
{"formula": "Sc2ZnAl2", "space_group": "P4/mbm", "property": "optical response and colour of a metal", "method": {"name": "r²SCAN", "program": "dft", "known_error": "In our tests on 21 metals, its reflectance near 633 nm missed the measured one by 4 percentage points in the median, but by 19 to 28 in copper, TiN and AuAl₂, and in an earlier test by 38 in VN."}, "notes": ["The spectrum is that of independent particles, without local fields or spin–orbit coupling. The free electrons' damping isn't calculated, but taken as 0.1 eV. The transitions between bands are smeared by 0.1 eV, and their lifetimes, which would smooth peaks and dips, are left out.", "A reflectance is a flat surface's at normal incidence, and the colour is that of its mirror reflection in daylight. They and ε are means over polarisations. The film is free-standing and has that mean ε, and the sunlight is AM1.5G. The sphere is far smaller than the wavelength, and a value for a range is a mean over photon energy.", "The lowest plasmon is taken as the first energy at which ε₁ rises through zero with an ε₂ under 2, or under 5 if that zero is sharp. The strongest peak of energy loss can lie far higher. Over 8 eV ε₁ often grazes zero, so the plasmon can be many eV wide, and another zero could have counted. Its energy hasn't been tested against measurement."], "values": {"unscreened_plasma_energy_of_free_electrons_eV": 3.04, "least_unscreened_plasma_energy_over_polarisations_eV": 2.9, "polarisation_of_plasmon_and_onset": "along c", "lowest_plasmon_eV": 13.89, "interband_onset_eV": null, "reflectance_percent": {"450 nm": 57, "550 nm": 54, "633 nm": 55, "650 nm": 55}, "permittivity_at_633_nm": {"ε1": -3.0, "ε2": 22}, "interband_ε2": {"0.5 eV": 61, "0.75 eV": 33, "1 eV": 31, "1.25 eV": 29, "1.5 eV": 27, "2 eV": 22, "3 eV": 9.1, "5 eV": 11}, "plasmonic_quality_−ε1/ε2_at_633_nm": 0.13, "colour_CIELAB": {"L*": 79, "a*": 0, "b*": -1, "C*": 1}, "sunlight_absorbed_by_an_opaque_piece_percent": 42, "daylight_through_a_10_nm_film_percent": 23, "width_of_hyperbolic_range_eV": 0.0, "absorption_of_a_small_sphere_in_water_um2_per_um3": {"400 to 700 nm": 16, "700 to 1350 nm": 5.2}, "mean_interband_ε2_from_800_to_2500_nm": 34}, "structure": {"cell": {"a": 6.563, "c": 4.417}, "sites": [["Sc", "4g", 0.1666, 0.6666, 0], ["Zn", "2b", 0, 0, 0.5], ["Al", "4h", 0.3615, 0.8615, 0.5]], "relaxed_in": "r²SCAN", "starting_structure": "a calculated one from the Alexandria database"}, "ground_state": {"method": "r²SCAN", "program": "dft", "energy_above_hull_meV_per_atom": 63, "magnetic_order": "none"}, "notes_on_the_results": {"notes": ["The free electrons' plasma energy is 3.04 eV (2.9 across c and 3.3 along c). The plasmon is given for light polarised along c, where the crystal conducts best. That polarisation's ε₁ first rises through zero at 0.90 eV, but with an ε₂ of 24 that is too damped to count as a plasmon. The lowest zero that is sharp, or has little loss, is the plasmon at 13.89 eV.", "Up to 8 eV, the mean ε₂ of the transitions between bands has a local peak of 11 at 4.6 eV. For light polarised along c, the ε₂ of the transitions between bands is already over 1 at 0.3 eV, the lowest energy that is looked at, so no onset is given. A clear window, in which it stays under 1 just above the plasmon, is looked for only where the plasmon lies under 5 eV.", "At 633 nm, by axis, ε is −4.9 + 28i across c and 0.94 + 9.2i along c. Depending on the polarisation, it reflects 62% across c and 39% along c, a contrast of 24 points by the unrounded values.", "Between 0.5 and 5 eV, a small sphere of it in water absorbs with its most prominent peak at 3.28 eV, where its cross-section for each volume is 41 μm² per μm³ and ε is −2.8 + 6.4i for the polarisation that absorbs most. By 5 eV that cross-section has risen further, to 50. The sphere's plasmon needs ε₁ near −3.5 and a small ε₂.", "From 1.90 eV to 3.65 eV, ε₁ is negative for one polarisation and positive for another, and that is the widest of several such stretches. But to count as hyperbolic it has to be larger in size than ε₂ in both, and no such range is 0.05 eV wide. Within that stretch it comes nearest at 2.63 eV, where ε is −10 + 13i across c and 8.4 + 11i along c."]}, "run_times": {"this_property": ["r²SCAN single point with independent-particle optics (10 atoms, 300 k-points, 150-point k-mesh for the optics, 118 bands, k·p interpolation between the k-points): 65 s on 4 vCPUs (Intel Xeon)."]}}